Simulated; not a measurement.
{"material": "amorphous Bi₄₀Ga₂₇Ti₁₆Te₁₇ oxide", "family": "optical oxide films and glasses", "design": {"base": "Bi", "second": "Ti", "second_percent": 16, "third": "Te", "third_percent": 17, "fourth": "Ga", "fourth_percent": 27}, "nominal_atomic_percent": {"Bi": 15.01, "Ga": 10.13, "O": 62.48, "Te": 6.38, "Ti": 6.0}, "method": "One cell of this glass, which learned potentials quenched from the melt and DFT then relaxed. One cell's values scatter about the glass's. Springs kept the hot anions from pairing. So fast a quench leaves more disorder than a real glass has, and the composition may really crystallise or unmix. VASP then calculated the cells in r²SCAN+rVV10 at one k-point, without spin. A cell counts as relaxed if no force is over 0.15 eV/Å. A learned potential proposes how the ions follow a strain or a field, and directions in which it slides are pinned. That can leave one cell's modulus a fifth too high. The moduli are Voigt's averages, an upper bound. Neighbours are counted within 1.32 times the cation's usual distance to its three nearest anions, and their means are over the cations. The mean bond length averages each kind of bond's median. The formation energy is from the elements' crystals and molecules, whose runs had their own cutoff and k-meshes, with no correction. The electrons' responses are plain r²SCAN's. The spectrum is of independent electrons on a finer mesh, with the empty bands raised by HSE06's shift. Tauc's line is fitted where α is 30,000 to 200,000 per cm, and no gap is given where it ends well below the cells' lowest transitions. The index is at 633 nm, from ε∞ in a finite field, with that spectrum's dispersion.", "check_against_measurements": {"summary": "Against measurements on dense films and bulk glasses of oxides and oxynitrides, this method's mean error, and its root-mean-square error in a change, were: density 1% low and 5% (45 cases); Young's modulus 18% low and 21% (29 cases); index 1% high and 3% (34 cases); dielectric constant κ 3% low and 37% (76 cases); Tauc gap 13% low and 23% (31 cases, and 1 with no value). Over amorphous materials of all sorts, they were 1% high and 2% for 50 bond lengths, and 1% high and 13% for 53 coordination numbers. No formation energy or thermal conductivity was compared.", "properties": {"density": {"bar": "met", "least_change_taken_as_resolved": "12%"}, "Young's modulus": {"bar": "missed, with an error in a change of 21% (23% among films), against a bar of 11% and 64% for predicting no change", "least_change_taken_as_resolved": "26%"}, "refractive index": {"bar": "missed, with an error in a change of 4.1% among films, against a bar of 3.5% and 19% for predicting no change", "least_change_taken_as_resolved": "7%"}, "dielectric constant κ": {"bar": "missed, with an error in a change of 37% (45% among films), against a bar of 15% and 90% for predicting no change", "least_change_taken_as_resolved": "57%"}, "Tauc gap": {"bar": "missed, with an error in a change of 23%, against a bar of 9% and 39% for predicting no change", "least_change_taken_as_resolved": "26%"}, "mean bond length": {"bar": "missed, with an error in a change of 2.7% among films, against a bar of 2% and 22% for predicting no change", "least_change_taken_as_resolved": "4%"}, "mean coordination number": {"bar": "missed, with an error in a change of 13% (15% among films), against a bar of 10% and 69% for predicting no change", "least_change_taken_as_resolved": "17%"}}}, "atoms_in_the_cell": {"Bi": 14, "Ga": 10, "O": 62, "Te": 7, "Ti": 6}, "density_g_per_cm3": 6.632, "youngs_modulus_gpa": 65.529, "mean_coordination": 5.081, "mean_bond_length_angstrom": 2.113, "formation_energy_ev_per_atom": -1.817, "bulk_modulus_gpa": 51.426, "shear_modulus_gpa": 25.446, "failures": [], "structure_from_the_learned_potential": {"cubic_cell_side_angstrom": 11.345, "positions_angstrom": {"Bi": [[9.567, 9.489, 7.727], [1.935, 4.22, 9.098], [1.957, 3.296, 4.903], [5.674, 3.61, 5.014], [6.343, 9.598, 10.264], [9.941, 3.261, 7.567], [5.211, 6.499, 2.554], [8.334, 6.898, 0.681], [2.711, 8.298, 8.304], [3.866, 1.642, 7.792], [4.437, 0.176, 4.563], [5.003, 5.932, 10.408], [0.229, 6.276, 6.64], [2.325, 8.459, 4.418]], "Ga": [[11.023, 0.973, 3.277], [8.03, 5.683, 5.803], [6.782, 0.223, 7.297], [7.061, 4.065, 1.747], [6.736, 3.165, 9.147], [8.811, 7.535, 3.582], [3.088, 8.509, 0.617], [7.602, 1.443, 2.971], [3.156, 10.542, 10.212], [3.547, 5.52, 6.877]], "O": [[2.171, 7.083, 6.001], [0.917, 5.487, 2.515], [0.698, 7.16, 8.558], [6.426, 5.545, 0.802], [3.694, 1.983, 5.497], [5.654, 3.205, 10.667], [9.067, 5.663, 10.079], [8.69, 4.827, 2.156], [6.057, 1.658, 4.018], [7.358, 10.29, 8.506], [0.423, 5.751, 11.231], [6.556, 4.982, 8.98], [2.676, 3.201, 2.84], [4.732, 7.711, 0.599], [7.505, 7.131, 7.006], [9.373, 2.037, 3.466], [4.577, 0.652, 10.18], [3.446, 5.335, 1.105], [3.931, 3.808, 8.018], [3.387, 10.364, 0.816], [10.815, 7.949, 11.105], [6.755, 7.423, 9.884], [0.902, 1.304, 4.648], [9.422, 6.144, 4.635], [10.639, 10.313, 9.473], [1.767, 7.926, 1.723], [8.432, 2.619, 9.621], [4.494, 9.457, 9.265], [1.386, 0.133, 10.902], [8.535, 9.182, 11.25], [3.048, 2.705, 11.18], [5.212, 11.102, 6.421], [6.269, 1.94, 7.854], [11.263, 0.352, 7.285], [4.732, 7.045, 7.012], [1.759, 4.789, 7.0], [7.314, 2.303, 1.382], [1.643, 2.186, 8.253], [10.737, 3.947, 5.648], [5.734, 4.306, 3.016], [2.271, 11.018, 8.605], [8.093, 3.977, 4.79], [3.823, 4.777, 5.17], [0.156, 1.678, 1.595], [9.48, 7.58, 8.651], [9.118, 0.41, 0.005], [4.459, 8.33, 4.414], [2.249, 8.77, 10.342], [3.238, 6.24, 8.771], [10.136, 7.53, 2.288], [0.881, 10.722, 2.466], [10.963, 1.976, 9.855], [8.574, 4.894, 7.391], [10.455, 10.886, 4.393], [2.383, 10.389, 5.426], [7.283, 7.496, 2.525], [0.054, 9.229, 6.25], [8.504, 8.786, 4.869], [7.811, 10.988, 3.103], [11.052, 4.79, 8.557], [6.433, 6.335, 4.891], [8.137, 0.12, 6.075]], "Te": [[9.749, 4.131, 3.808], [1.958, 4.22, 1.396], [5.925, 7.925, 5.882], [10.252, 9.934, 11.328], [1.839, 0.544, 1.373], [9.586, 2.214, 11.144], [4.678, 1.904, 0.264]], "Ti": [[0.76, 0.665, 8.923], [0.328, 6.93, 1.382], [10.799, 6.52, 9.79], [0.569, 10.905, 5.749], [7.919, 6.31, 8.744], [8.661, 10.557, 4.612]]}}, "structure_relaxed_by_dft": {"cubic_cell_side_angstrom": 11.321, "positions_angstrom": {"Bi": [[9.366, 9.398, 7.776], [2.091, 4.12, 9.013], [2.077, 3.373, 4.852], [5.711, 3.573, 5.137], [6.282, 9.46, 10.362], [9.94, 3.284, 7.567], [5.308, 6.563, 2.738], [8.32, 6.832, 0.646], [2.712, 8.308, 8.298], [3.787, 1.373, 7.75], [4.46, 0.149, 4.472], [4.944, 5.894, 10.496], [0.254, 6.196, 6.577], [2.206, 8.611, 4.319]], "Ga": [[10.877, 1.212, 3.367], [8.021, 5.794, 5.835], [6.782, 0.138, 7.285], [7.004, 4.057, 1.79], [6.486, 3.132, 9.075], [8.858, 7.594, 3.56], [3.162, 8.466, 0.687], [7.555, 1.464, 2.949], [3.102, 10.488, 10.249], [3.48, 5.834, 6.664]], "O": [[2.199, 7.072, 5.902], [0.888, 5.487, 2.482], [0.609, 7.28, 8.467], [6.403, 5.526, 0.825], [3.779, 2.029, 5.425], [5.583, 3.218, 10.715], [9.067, 5.552, 10.062], [8.651, 4.838, 2.19], [6.095, 1.71, 4.064], [7.396, 10.14, 8.501], [0.45, 5.807, 11.184], [6.466, 4.966, 8.938], [2.688, 3.248, 2.739], [4.843, 7.743, 0.607], [7.601, 7.219, 7.071], [9.263, 2.173, 3.488], [4.411, 0.722, 10.098], [3.323, 5.348, 0.965], [4.002, 3.437, 8.229], [3.5, 10.324, 0.835], [10.828, 8.003, 11.099], [6.747, 7.346, 9.967], [0.895, 1.391, 4.643], [9.443, 6.198, 4.64], [10.486, 10.274, 9.486], [1.845, 7.89, 1.804], [8.23, 2.545, 9.536], [4.486, 9.482, 9.223], [1.391, 0.027, 10.973], [8.463, 9.115, 0.029], [2.949, 2.728, 11.204], [5.28, 10.954, 6.318], [6.147, 1.798, 7.829], [11.249, 0.057, 7.196], [4.753, 7.262, 6.979], [1.857, 4.717, 6.917], [7.265, 2.306, 1.353], [1.548, 2.029, 8.199], [10.744, 3.985, 5.659], [5.764, 4.354, 3.13], [2.159, 10.827, 8.631], [8.086, 4.084, 4.844], [3.905, 4.843, 5.151], [0.108, 1.376, 1.638], [9.347, 7.601, 8.89], [8.906, 0.36, 11.271], [4.64, 8.449, 4.4], [2.307, 8.641, 10.381], [3.255, 6.15, 8.609], [10.152, 7.546, 2.258], [1.232, 10.428, 2.654], [10.777, 1.837, 9.751], [8.558, 4.917, 7.398], [10.392, 11.002, 4.297], [2.54, 10.58, 5.399], [7.302, 7.509, 2.537], [0.383, 9.138, 5.498], [8.586, 8.82, 4.879], [7.72, 10.981, 3.134], [11.068, 4.865, 8.484], [6.447, 6.48, 4.93], [8.23, 0.092, 6.17]], "Te": [[9.704, 4.245, 3.827], [1.874, 4.21, 1.319], [5.95, 8.127, 5.849], [10.163, 9.899, 0.027], [1.853, 0.402, 1.492], [9.385, 2.142, 11.01], [4.57, 1.902, 0.256]], "Ti": [[0.656, 0.536, 8.861], [0.371, 6.954, 1.372], [10.786, 6.53, 9.741], [0.663, 10.936, 5.561], [7.882, 6.232, 8.755], [8.652, 10.587, 4.609]]}}, "run_times": ["melt and quench on the learned potential PET-MAD-S 1.6 (with VASP's single points, to correct its pressure), 6 runs (96 to 101 atoms): 6,413 to 7,345 s each on 4 vCPUs (AMD EPYC).", "r²SCAN+rVV10 relaxation in VASP, 6 runs (96 to 101 atoms): 1,078 to 6,528 s each on 16 vCPUs (AMD EPYC, Intel Xeon).", "r²SCAN response to a field in VASP, 4 runs (96 to 101 atoms): 841 to 3,135 s each on 16 vCPUs (AMD EPYC, Intel Xeon).", "r²SCAN response to a field in VASP (again, by damped steps, as the Born charges had missed their sum rule), 3 runs (96 to 101 atoms): 1,487 to 4,474 s each on 16 vCPUs (AMD EPYC).", "r²SCAN+rVV10 elastic constants in VASP, 5 runs (96 to 101 atoms): 1,518 to 3,192 s each on 16 vCPUs (AMD EPYC, Intel Xeon).", "HSE06 levels in VASP, 4 runs (96 to 101 atoms): 290 to 384 s each on 16 vCPUs (AMD EPYC, Intel Xeon).", "r²SCAN optical spectrum in VASP, 4 runs (96 to 101 atoms): 662 to 1,191 s each on 16 vCPUs (AMD EPYC, Intel Xeon).", "r²SCAN+rVV10 force constants in VASP, 2 runs (101 atoms): 912 to 3,488 s each on 16 vCPUs (AMD EPYC).", "r²SCAN response to a field in VASP (again, by damped steps, as the Born charges had missed their sum rule), with no result: 2,307 s on 16 vCPUs (AMD EPYC).", "r²SCAN+rVV10 elastic constants in VASP, with no result: 1,780 s on 16 vCPUs (AMD EPYC)."]}